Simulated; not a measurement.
{"formula": "BaCa2Cu2Ge2", "space_group": "R-3m", "property": "electric field gradients and quadrupole couplings", "method": {"name": "r²SCAN", "program": "dft", "known_error": "In our tests on 74 crystals, 83 quadrupole couplings of various elements lay typically 10% from the measured ones, and within 25% four times in five, though small ones can be far off."}, "notes": ["The gradients are for atoms at rest. Vzz is the tensor's principal value of largest size. A coupling is the size of eQVzz/h, for the isotope's tabulated quadrupole moment Q (Stone, IAEA, INDC(NDS)-0833, 2021)."], "caution": "Some of these results are doubtful; see the notes after them.", "values": {"sites": {"Ba": {"Vzz_1e21_V_per_m2": -6.17, "asymmetry": 0.0, "isotope": "137Ba", "quadrupole_coupling_size_MHz": 35.2, "highest_NQR_line_MHz": 17.6}, "Ca": {"Vzz_1e21_V_per_m2": 2.19, "asymmetry": 0.0, "isotope": "43Ca", "quadrupole_coupling_size_MHz": 2.16, "highest_NQR_line_MHz": 0.464}, "Cu": {"Vzz_1e21_V_per_m2": 8.48, "asymmetry": 0.0, "Vzz_axis": "along c", "isotope": "63Cu", "quadrupole_coupling_size_MHz": 45.1, "highest_NQR_line_MHz": 22.6}, "Ge": {"Vzz_1e21_V_per_m2": 2.3, "asymmetry": 0.0, "isotope": "73Ge", "quadrupole_coupling_size_MHz": 10.9, "highest_NQR_line_MHz": 1.82}}}, "structure": {"cell": {"a": 4.502, "c": 29.456}, "sites": [["Ba", "3a", 0, 0, 0], ["Ca", "6c", 0, 0, 0.1277], ["Cu", "6c", 0, 0, 0.4139], ["Ge", "6c", 0, 0, 0.2506]], "relaxed_in": "r²SCAN", "starting_structure": "a calculated one from the Alexandria database"}, "ground_state": {"method": "r²SCAN", "program": "dft", "energy_above_hull_meV_per_atom": 60, "magnetic_order": "none"}, "notes_on_the_results": {"notes": ["By Löwdin's projections, Cu's d orbitals hold 9.75 electrons, and dxy + dx²−y² − (dxz + dyz)/2 − dz² is −0.03, with z along the axis of Vzz. These counts move charge from anions to cations, so they compare only between sites with like neighbours, and to about 0.03 electron. A positive imbalance makes Vzz more positive, but uneven p orbitals, which aren't counted, often outweigh it.", "At Ba, Ca and Ge, a coarser mesh of k-points may change the gradient by up to a quarter, or by 0.04 × 10²¹ V/m² where it is small."]}, "run_times": {"this_property": ["r²SCAN single point with electric field gradients, 2 runs (7 atoms): 10 s (1,323 k-points) and 22 s (2,700 k-points) on 16 vCPUs (AMD EPYC).", "r²SCAN single point (7 atoms, 578 k-points): 24 s on 4 vCPUs (AMD EPYC).", "Together these used 10 vCPU-minutes."]}}